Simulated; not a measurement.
{"formula": "CuMoO3F2", "space_group": "P2_1/m", "property": "magnetic ground state among collinear orders", "method": {"name": "r²SCAN+U (U = 3 eV on Cu and 2.7 eV on Mo)", "program": "dft", "known_error": "It can choose the wrong order, or give one to a crystal that really has none, and on three antiferromagnets of divalent Cu in our tests, r²SCAN with a U made the strongest coupling 1.3 to 1.9 times the measured one. Its competing phases and elements may have used one too. Put on one zero, their energies agreed within 0.13 meV per atom in nine of ten, but about one magnetic run in fifty ended in another state."}, "notes": ["The moments are spins alone, and a site's is that within a sphere whose radius is about 0.4 of its atom's shortest bond.", "A label such as O2 counts that element's sites, in the structure's order.", "In our tests on ten oxides and oxychlorides of divalent Cu, the gap in r²SCAN with a U missed measured ones by 0.4 eV on average, and was from 1.0 too narrow to 0.4 too wide."], "caution": "Some of these results are doubtful; see the notes after them.", "values": {"magnetic_order": "antiferromagnetic", "kind_of_order_is_decided_in_this_method": true, "net_moment_μB_per_formula_unit": 0.0, "site_moments_μB": {"Cu": [0.78, -0.78], "O2": [0.04, -0.04], "F": [0.05, -0.05]}, "list_of_orders": [{"order": "the ground state's order (spins opposed in none of the Cu–Cu pairs at 3.65 Å, none at 4.82 Å and all at 5.24 Å)", "energy_meV_per_magnetic_atom": -1.1}, {"order": "spins opposed in all of the Cu–Cu pairs at 3.65 Å, none at 4.82 Å and all at 5.24 Å", "energy_meV_per_magnetic_atom": -0.8}, {"order": "spins opposed in none of the Cu–Cu pairs at 3.65 Å, half at 4.82 Å and all at 5.24 Å", "energy_meV_per_magnetic_atom": -0.2}, {"order": "spins opposed in none of the Cu–Cu pairs at 3.65 Å, all at 4.82 Å and none at 5.24 Å", "energy_meV_per_magnetic_atom": -0.1}, {"order": "parallel spins", "energy_meV_per_magnetic_atom": 0}]}, "structure": {"cell": {"a": 3.651, "b": 9.64, "c": 5.239, "beta": 105.89}, "sites": [["Cu", "2a", 0, 0, 0], ["Mo", "2e", 0.2177, 0.25, 0.5303], ["O", "2e", 0.7489, 0.25, 0.6228], ["O", "4f", 0.1275, 0.1108, 0.313], ["F", "4f", 0.3447, 0.1085, 0.8594]], "relaxed_in": "r²SCAN+U (U = 3 eV on Cu and 2.7 eV on Mo)", "starting_structure": "a calculated one from the Open Quantum Materials Database"}, "ground_state": {"method": "r²SCAN+U", "program": "dft", "energy_above_hull_meV_per_atom": 0}, "notes_on_the_results": {"notes": ["By their coarse meshes of k-points, the list's energies can be several meV off.", "Spins are parallel out to 4.82 Å, and opposed in all of the Cu–Cu pairs at 5.24 Å and in all at 5.50 Å. The spins form alternating (001) layers, 5.0 Å apart.", "This is the lowest state found from 13 collinear starts. The list's distances and energies, per Cu, are from rougher runs with fewer k-points, on the structure relaxed from parallel spins. With the full k-points, and relaxed only where that promised a gain, this state lies 1.1 meV per Cu below parallel spins. Relaxing this order promised next to no gain, so its structure is the one to which the parallel start relaxed. The list leaves out further states, from 0.0 up.", "The electrons with a U may settle in several states, and this is the lowest that a search found in this cell."]}}